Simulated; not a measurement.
{"formula": "SrRuO3", "space_group": "Cmcm", "property": "a calculation that gave no result", "of": {"calculation": "magnetocrystalline anisotropy", "settings": {"functional": "r2SCAN", "self-consistent": false}}, "method": {"name": "magnetocrystalline anisotropy, for the crystal as relaxed in r²SCAN", "program": "dft"}, "notes": ["The remaining notes are on the crystal's structure and ground state.", "r²SCAN can choose the wrong magnetic order, or give one to a crystal that really has none."], "caution": "The crystal's structure or ground state is in some doubt; see the notes after the results.", "structure": {"cell": {"a": 3.203, "b": 10.173, "c": 7.458}, "sites": [["Sr", "4c", 0, 0.2497, 0.25], ["Ru", "4a", 0, 0, 0], ["O", "4c", 0, 0.9441, 0.25], ["O", "8f", 0, 0.3784, 0.5447]], "relaxed_in": "r²SCAN", "starting_structure": "a calculated one from the Materials Project"}, "ground_state": {"method": "r²SCAN", "program": "dft", "energy_above_hull_meV_per_atom": 33, "magnetic_order": "antiferromagnetic"}, "notes_on_the_results": {"notes": ["The anisotropy is not settled, since second variation couldn't be solved, and self-consistent runs alone aren't made for an order of so low a symmetry. The finest k-mesh has 60 points, with a smearing of 0.05 eV.", "The remaining notes are on the crystal's structure and ground state.", "The crystal lies 33 meV per atom above another structure of this formula, one from the Materials Project in space group Pnma.", "Without a U, the gap in r²SCAN of a compound with moments on an open d shell can be several times too narrow.", "The ground state leaves out spin–orbit coupling, which is strong on Ru, and can change or remove the moments, and with them the order and any gap."]}, "run_times": {"this_calculation": ["r²SCAN single point with force-theorem magnetic anisotropy, stopped by an error (20 atoms, 60 k-points, spin-polarised): 27 s on 16 vCPUs (AMD EPYC).", "r²SCAN single point (20 atoms, 60 k-points, spin-polarised): 16 s on 16 vCPUs (AMD EPYC).", "pymatgen, Ewald sums of magnetic dipoles: 2 s on 4 vCPUs (AMD EPYC).", "Together these used 12 vCPU-minutes."]}}